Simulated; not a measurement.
{"formula": "Ta4ZnSi", "space_group": "P4/mcc", "property": "Bader charges", "method": {"name": "r²SCAN, with Bader's analysis of the density", "program": "our DFT code", "known_error": "In our tests on over 100 crystals, our DFT code's and VASP's mean charges of an element differed by 0.01 e in the median, and by about 0.3 e at most, in perchlorates, where our DFT code's match a calculation with all the electrons."}, "notes": ["A Bader charge is not an oxidation state: in a salt it's usually smaller, and in an alloy it also counts how the atoms share the space.", "Our own script averages the atoms' charges, and gives any maximum of the density on a bond between two like atoms of a non-metal or metalloid to those atoms.", "Electrons between the atoms, as in an electride, count as an atom's unless the density has a maximum there.", "The values leave out spin–orbit coupling."], "structure": {"cell": {"a": 6.215, "c": 5.041}, "sites": [["Ta", "8m", 0.1625, 0.3449, 0], ["Zn", "2a", 0, 0, 0.25], ["Si", "2c", 0.5, 0.5, 0.25]], "relaxed_in": "r²SCAN", "starting_structure": "a calculated one from the Alexandria database"}, "values": {"mean_charges_e": {"Ta": 0.62, "Zn": -1.08, "Si": -1.39}, "mean_basin_volumes_Å3": {"Ta": 16.6, "Zn": 15.0, "Si": 16.1}}, "ground_state": {"method": "r²SCAN", "program": "our DFT code", "energy_above_hull_meV_per_atom": 30, "magnetic_order": "none"}, "notes_on_the_results": {"notes": ["The remaining notes are on the crystal's structure and ground state.", "Another structure of this formula, one built by analogy with a form of Ta₄NiSi, in space group I422, lies 18 meV per atom below the crystal."]}, "run_times": {"this_property": ["Our DFT code, r²SCAN single point with Bader charges (12 atoms, 432 k-points): 48 s on 4 vCPUs (AMD EPYC)."]}}